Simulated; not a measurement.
{"subject": "Segregation of Si in place of Al to the coincidence interface of RuAl(110) with Ti-terminated TiN(111)", "series": ["Guests in place of Al at the coincidence interface of RuAl(110) with Ti-terminated TiN(111), in which the guest changes", "Si in place of Al at the interfaces of RuAl (CsCl type), in which the other material or the faces that meet changes"], "method": "Plane-wave PAW r²SCAN, at a cutoff of 510 eV, with no spin–orbit coupling, zero-point energy or entropy. The periodic cell has 303 sites and one guest for every 1.64 nm² of the interface, 8.9 Å from its images. Its size is fixed, and its second interface, whose atoms are held, is 12.9 Å away across the RuAl. The learned potential PET-MAD proposed forms at the interface from 98 starts. r²SCAN relaxed 8 of those forms, mostly the likeliest to be lowest. The perfect crystal, in a cell of 128 sites, was searched likewise. Throughout, the perfect crystal included, the guest replaces one Al atom. It may prefer another sort of site, which isn't compared here. A guest beside a vacancy wasn't tried, and a large one may lie lower there. Nor was it tried on the sites of the TiN or inside that, where it may lie lower. Relaxations ran to 0.015 eV/Å, looser than the program's default, on 3 k-points with a Gaussian smearing of 0.25 eV. Each energy is a single point on 17 k-points, at a smearing of 0.15 eV, with a search for lower electronic states, extrapolated to no smearing. In those the program solves a few k-points and interpolates to the rest, which isn't its default, and the search's trials take a coarser mesh. The other cells' meshes are about as dense. The other methods are such single points on r²SCAN's lowest structures, scaled to their own volume of RuAl: PBEsol (480 eV, lengths × 0.9975) and RPBE (480 eV, lengths × 1.0131). Neighbours are an element's atoms up to 1.25 times as far as its nearest. A segregation energy is a form's energy less that of the guest's lowest form in the perfect crystal, so a negative one means that the interface binds it. Whether the guest would dissolve or precipitate isn't tested.", "known_errors": "In our tests on 6 cases at interfaces, twice the area moved the lowest segregation energy by 0.04 eV on average (8% of the mean size, and at most 0.11 eV), and the change in the work of separation by 0.07 eV on average (8% of the mean size, and at most 0.18 eV). Harder searches on other potentials found a form over 0.05 eV lower, in the bulk or at the interface, in none of 20 random cases, and on the faces in 4 of 20. None of those tests had a compound wire or SiO2. ", "lab_check": "Too few measurements could be compared to pass or fail our segregation energies at interfaces. Against the only one, a loosely measured enthalpy at Al's interface with Al₂O₃, r²SCAN bound the guest too weakly, by 57% of the measured size.", "clean_interface": {"method": "r²SCAN", "surface_cells_of_wire_and_partner": [13, 21], "angle_between_their_shortest_lattice_vectors_deg": 11.3, "wire_strain_percent": 0, "partner_principal_strains_percent": [1.7, -1.2], "wire_thickness_A": 12.9, "partner_thickness_A": 9.5, "wire_atoms_in_a_full_layer": 26, "wire_atoms_added_at_the_interface": 0, "wires_outer_layers": [{"atoms": 26, "spacing_from_the_partners_first_layer_A": 2.29}], "pairs_across_the_interface": {"Al-N": {"shortest_A": 3.57}, "Al-Ti": {"shortest_A": 2.63, "within_3.37_A": {"pairs_per_nm2": 20.8, "mean_A": 2.97}}, "Ru-N": {"shortest_A": 3.34}, "Ru-Ti": {"shortest_A": 2.37, "within_3.67_A": {"pairs_per_nm2": 28.1, "mean_A": 2.94}}}, "work_of_separation_J_m2": 4.7, "work_of_parting_one_layer_within_the_wire_J_m2": 4.18, "found_by": "learned potentials' searches over translations and the number of the wire's formula units, with the lowest forms relaxed in r²SCAN. The orientation and termination were chosen, and the interface was kept sharp."}, "in_the_perfect_crystal": [{"form": "in place of Al", "r²SCAN": {"site_without_the_guest": {"neighbours": "8 Ru at a mean 2.58 Å and 6 Al at a mean 2.98 Å", "Voronoi_volume_A3": 13.3}, "guest_to_neighbours_A": {"Ru": [2.52, 2.52, 2.52, 2.53, 2.53, 2.53, 2.53, 2.53], "Al": [3.02, 3.02, 3.02, 3.02, 3.02, 3.02]}, "guest_Voronoi_volume_A3": 12.7, "largest_move_of_the_host_A": 0.06, "guest_Bader_charge_e": 0.58, "guest_Hirshfeld_moment_muB": 0.0}, "PBEsol": {"guest_Hirshfeld_moment_muB": 0.0}, "RPBE": {"guest_Hirshfeld_moment_muB": 0.0}}], "at_the_interface": [{"form": "in place of Al, 1.5 Å from the plane", "such_places_per_nm2": 0.61, "r²SCAN": {"site_without_the_guest": {"neighbours": "6 Ru at a mean 2.52 Å, 1 Ti at a mean 2.63 Å and 4 Al at a mean 2.87 Å", "Voronoi_volume_A3": 13.4}, "guest_to_neighbours_A": {"Ru": [2.35, 2.36, 2.47, 2.48, 2.52, 2.54], "Ti": [2.58], "Al": [2.81, 2.84, 2.95, 2.95]}, "guest_Voronoi_volume_A3": 12.7, "largest_move_of_the_host_A": 0.07, "guest_Bader_charge_e": 0.36, "guest_Hirshfeld_moment_muB": 0.0, "segregation_energy_eV": -0.27}, "PBEsol": {"guest_Hirshfeld_moment_muB": 0.0}, "RPBE": {"guest_Hirshfeld_moment_muB": 0.0}}, {"form": "in place of Al, 1.4 Å from the plane", "such_places_per_nm2": 0.61, "r²SCAN": {"site_without_the_guest": {"neighbours": "6 Ru at a mean 2.54 Å, 2 Ti at a mean 3.00 Å and 4 Al at a mean 2.92 Å", "Voronoi_volume_A3": 14.1}, "guest_to_neighbours_A": {"Ru": [2.38, 2.38, 2.43, 2.44, 2.57, 2.61], "Ti": [2.66], "Al": [2.78, 2.89, 2.94, 3.09]}, "guest_Voronoi_volume_A3": 13.3, "largest_move_of_the_host_A": 0.15, "guest_Bader_charge_e": 0.37, "guest_Hirshfeld_moment_muB": 0.0, "segregation_energy_eV": -0.11}}, {"form": "in place of Al, 1.4 Å from the plane", "such_places_per_nm2": 0.61, "r²SCAN": {"site_without_the_guest": {"neighbours": "6 Ru at a mean 2.55 Å, 2 Ti at a mean 3.00 Å and 4 Al at a mean 2.90 Å", "Voronoi_volume_A3": 14.2}, "guest_to_neighbours_A": {"Ru": [2.37, 2.39, 2.45, 2.45, 2.57, 2.61], "Ti": [2.65], "Al": [2.81, 2.88, 2.94, 3.01]}, "guest_Voronoi_volume_A3": 13.3, "largest_move_of_the_host_A": 0.18, "guest_Bader_charge_e": 0.35, "guest_Hirshfeld_moment_muB": 0.0, "segregation_energy_eV": -0.06}}, {"form": "in place of Al, 1.2 Å from the plane", "such_places_per_nm2": 0.61, "r²SCAN": {"site_without_the_guest": {"neighbours": "6 Ru at a mean 2.56 Å, 3 Ti at a mean 2.96 Å and 4 Al at a mean 2.98 Å", "Voronoi_volume_A3": 14.2}, "guest_to_neighbours_A": {"Ru": [2.42, 2.44, 2.45, 2.46, 2.52, 2.7], "Ti": [2.78, 3.03, 3.13], "Al": [2.85, 2.89, 3.12, 3.14]}, "guest_Voronoi_volume_A3": 13.5, "largest_move_of_the_host_A": 0.11, "guest_Bader_charge_e": 0.29, "guest_Hirshfeld_moment_muB": 0.0, "segregation_energy_eV": 0.01}}, {"form": "in place of Al, 1.2 Å from the plane", "such_places_per_nm2": 0.61, "r²SCAN": {"site_without_the_guest": {"neighbours": "6 Ru at a mean 2.57 Å, 3 Ti at a mean 3.00 Å and 4 Al at a mean 2.96 Å", "Voronoi_volume_A3": 14.4}, "guest_to_neighbours_A": {"Ru": [2.43, 2.44, 2.46, 2.49, 2.56, 2.65], "Ti": [2.8, 2.95, 3.31], "Al": [2.84, 2.94, 3.02, 3.12]}, "guest_Voronoi_volume_A3": 13.8, "largest_move_of_the_host_A": 0.1, "guest_Bader_charge_e": 0.26, "guest_Hirshfeld_moment_muB": 0.0, "segregation_energy_eV": 0.06}}, {"form": "in place of Al, 1.3 Å from the plane", "such_places_per_nm2": 0.61, "r²SCAN": {"site_without_the_guest": {"neighbours": "6 Ru at a mean 2.58 Å, 3 Ti at a mean 3.04 Å and 4 Al at a mean 2.93 Å", "Voronoi_volume_A3": 14.3}, "guest_to_neighbours_A": {"Ru": [2.4, 2.45, 2.45, 2.46, 2.6, 2.67], "Ti": [2.72, 3.17, 3.33], "Al": [2.84, 2.97, 2.98, 2.99]}, "guest_Voronoi_volume_A3": 13.6, "largest_move_of_the_host_A": 0.11, "guest_Bader_charge_e": 0.28, "guest_Hirshfeld_moment_muB": 0.0, "segregation_energy_eV": 0.07}}, {"form": "in place of Al, 1.2 Å from the plane (the roomiest site)", "such_places_per_nm2": 0.61, "r²SCAN": {"site_without_the_guest": {"neighbours": "6 Ru at a mean 2.58 Å, 3 Ti at a mean 2.98 Å and 4 Al at a mean 2.98 Å", "Voronoi_volume_A3": 14.5}, "guest_to_neighbours_A": {"Ru": [2.42, 2.46, 2.47, 2.51, 2.59, 2.63], "Ti": [2.75, 2.95, 3.32], "Al": [2.84, 2.95, 3.09, 3.12]}, "guest_Voronoi_volume_A3": 13.9, "largest_move_of_the_host_A": 0.12, "guest_Bader_charge_e": 0.2, "guest_Hirshfeld_moment_muB": 0.0, "segregation_energy_eV": 0.08}}, {"form": "in place of Al, 3.4 Å from the plane (the tightest site)", "such_places_per_nm2": 0.61, "r²SCAN": {"site_without_the_guest": {"neighbours": "8 Ru at a mean 2.60 Å and 6 Al at a mean 2.95 Å", "Voronoi_volume_A3": 13.3}, "guest_to_neighbours_A": {"Ru": [2.46, 2.49, 2.51, 2.53, 2.54, 2.56, 2.57, 2.72], "Al": [2.87, 2.98, 2.99, 3.0, 3.02, 3.03]}, "guest_Voronoi_volume_A3": 12.8, "largest_move_of_the_host_A": 0.06, "guest_Bader_charge_e": 0.54, "guest_Hirshfeld_moment_muB": 0.0, "segregation_energy_eV": 0.23}}], "lowest_form": {"segregation_energy_eV": {"r²SCAN": -0.27, "PBEsol": -0.25, "RPBE": -0.28}, "agreement": "The methods agree on the sign. In r²SCAN, PBEsol and RPBE the interface binds the guest. They span 0.03 eV, or 11% of the largest."}, "cohesion": {"method": "The cell is parted between its two materials by 13 Å of vacuum, with a dipole correction, and relaxed. The change in the work of separation is the guest's energy on the faces less that in its lowest form at the interface (Rice and Wang's measure), so a positive one strengthens it and a negative one embrittles it. This is ideal brittle parting, with no plasticity, and it matters only as far as the guest gathers there. r²SCAN relaxed 3 of the potential's forms on the faces. The two materials stay joined at the cell's second interface.", "lab_check": "This sort missed its lab check, of the sign of a guest's effect on adhesion. With the guest in the lowest form that counted on either face, r²SCAN (in some cases r²SCAN+rVV10) had the right sign in 12 of 13 cases where it lowers a measured adhesion, and in 6 of 11 where it raises one (3 of 11 before we found values on oxides' faces unsound, and stopped counting them). With the guest kept on the wire's face those were 9 of 13 and 9 of 11. Most of the measurements are loose, and a bare face can be far more reactive than a real one.", "doubts": ["Some of these results are doubtful; see the notes after them."], "with_the_guest_on_the_face_of_the_wire": {"form": "in place of Al, 0.2 Å beneath the outermost plane of the face of RuAl", "r²SCAN": {"site_without_the_guest": {"neighbours": "6 Ru at a mean 2.57 Å and 4 Al at a mean 2.96 Å"}, "guest_to_neighbours_A": {"Ru": [2.45, 2.45, 2.49, 2.49, 2.5, 2.5], "Al": [2.89, 2.89, 3.01, 3.02]}, "largest_move_of_the_host_A": 0.1, "guest_Bader_charge_e": 0.44, "guest_Hirshfeld_moment_muB": 0.01, "change_in_work_function_eV": 0.0, "segregation_energy_eV": -0.1}, "PBEsol": {"guest_Hirshfeld_moment_muB": 0.0}, "RPBE": {"guest_Hirshfeld_moment_muB": 0.0}, "change_in_work_of_separation_eV_per_guest": {"r²SCAN": 0.16, "PBEsol": 0.2, "RPBE": 0.16}, "at_this_coverage": {"r²SCAN": {"J_m2": 0.02, "percent_of_the_clean_work": 0.3}}, "agreement": "The methods agree on the sign. In r²SCAN, PBEsol and RPBE it raises the work of separation of the interface. They span 0.04 eV, or 20% of the largest."}, "with_the_guest_on_the_face_of_the_other_material": {"form": "1.9 Å beyond the outermost plane of the face of TiN, with one Al site left empty on the other face", "r²SCAN": {"site_without_the_guest": {"neighbours": "6 Ru at a mean 2.57 Å and 4 Al at a mean 2.96 Å"}, "guest_to_neighbours_A": {"Ti": [2.52, 2.52, 2.54], "N": [3.42, 3.48, 3.49]}, "largest_move_of_the_host_A": 0.22, "guest_Bader_charge_e": -1.17, "guest_Hirshfeld_moment_muB": 0.06, "change_in_work_function_eV": 0.11, "segregation_energy_eV": 3.09}, "PBEsol": {"guest_Hirshfeld_moment_muB": 0.01}, "RPBE": {"guest_Hirshfeld_moment_muB": 0.04}, "change_in_work_of_separation_eV_per_guest": {"r²SCAN": 3.36, "PBEsol": 3.72, "RPBE": 3.23}, "at_this_coverage": {"r²SCAN": {"J_m2": 0.33, "percent_of_the_clean_work": 7.0}}, "agreement": "The methods agree on the sign. In r²SCAN, PBEsol and RPBE it raises the work of this parting, which isn't the easiest. They span 0.49 eV, or 13% of the largest."}, "notes_on_the_results": {"doubts": ["In r²SCAN, PBEsol and RPBE, on the faces, the cell without the guest is magnetic, and the guest can change its moments.", "The clean RuAl parts more easily within itself, so this isn't where the joint would break, and its own atoms may also gain by staying on the other face."]}}, "structure": {"about": "The lowest form at the interface, relaxed in r²SCAN, in Å, from the guest outwards. The interface is normal to z.", "cell": [[-2.983, 8.436, 0.0], [-17.896, -4.218, 0.0], [0.049, 0.296, 22.402]], "atoms": "Si 0.00 0.00 0.00; Ru -1.46 -0.05 -1.84; Ru 1.48 0.02 -1.84; Ru 1.25 2.09 0.41; Ru -1.25 -2.11 0.38; Ru 1.55 -1.94 0.46; Ru -1.57 1.94 0.47; Ti 0.05 -0.01 2.58; Al -0.04 2.12 -1.84; Al 0.06 -2.15 -1.86; Al 2.94 0.14 0.16; Al -2.94 -0.17 0.16; Ti -0.89 2.79 2.64; Al 0.01 -0.02 -3.98; Ti 1.00 -2.82 2.63; Ti -2.07 -2.22 2.61; Al -2.97 2.06 -1.78; Ti 2.14 2.20 2.62; Al 2.94 2.15 -1.76; Al 2.99 -2.09 -1.75; Al -2.91 -2.18 -1.78; Ti -2.97 0.66 2.70; Ti 3.07 -0.69 2.69; N -0.33 -1.68 3.77; N -1.27 1.12 3.79; N 1.72 0.51 3.76; Al 0.09 -4.26 0.23; Al -0.10 4.26 0.26; Ru 1.50 2.10 -3.89; Ru -1.49 2.08 -3.91; Ru -1.47 -2.14 -3.91; Ru 1.52 -2.12 -3.90; Ru -4.43 -0.08 -1.80; Ru 4.47 0.04 -1.77; Ru 1.47 4.23 -1.75; Ru 1.50 -4.23 -1.80; Ru -1.44 -4.27 -1.78; Ru 4.30 2.20 0.51; Ru -4.26 -2.27 0.49; Ru -4.43 1.99 0.53; Ru 4.44 -2.00 0.57; Al 3.01 -0.01 -3.93; Al -2.97 -0.03 -3.96; N 0.76 3.30 3.82; Al 2.83 4.27 0.32; N -3.32 -1.06 3.81; Al -2.82 -4.33 0.27; N 2.70 -2.32 3.80; Ti 0.40 1.62 4.97; Ti -1.63 -0.56 4.99; Ti 1.36 -1.16 4.99; Al 0.01 4.20 -3.92; Al 0.02 -4.24 -3.94; Ti -3.95 3.39 2.66; Al -5.87 -0.16 0.27; N -2.27 3.91 3.79; Ti -5.00 -1.63 2.67; N -2.32 -3.90 3.79; Ti 4.06 -3.45 2.65; Al 5.94 0.12 0.31; Ti 5.10 1.60 2.70; N -4.27 1.75 3.85; N 3.75 2.72 3.87; Ti -0.65 -3.37 4.97; N 4.70 -0.10 3.83; Ti -2.59 2.26 5.00; Ti 3.37 1.04 5.02; N 0.04 -0.03 6.23; Ru -1.48 -0.02 -6.06; Ru 1.52 -0.04 -6.05; Ru -4.45 2.07 -3.86; Ru 4.48 -2.12 -3.83; Ru 4.49 2.11 -3.83; Ru -4.45 -2.15 -3.85; Al 0.02 2.07 -6.01; Ru 4.44 4.24 -1.72; Al 0.02 -2.14 -6.03; Ru -4.41 -4.30 -1.74; Al 2.98 4.21 -3.86; Al -5.91 2.04 -1.70; Al -2.95 -4.25 -3.90; Al 5.95 -2.08 -1.67; Al -5.90 -2.19 -1.69; Al 5.95 2.14 -1.67; Ti -4.03 -4.43 2.73; Ti 4.10 4.39 2.74; Ti -5.96 1.28 2.68; Ti 6.02 -1.30 2.68; Ti -0.63 4.46 5.00; Ti -3.62 -2.76 5.01; Ti 2.37 3.85 5.05; Ti -4.63 0.06 5.03; Ti 4.37 -1.78 5.03; N -0.95 2.78 6.24; N -1.94 -2.24 6.25; N 1.03 -2.84 6.23; N 2.03 2.18 6.26; N -2.94 0.57 6.25; N 3.02 -0.63 6.26; Al 3.02 2.07 -5.97; Al -2.98 -2.12 -5.99; Al -2.98 2.09 -6.01; Al 3.01 -2.15 -5.99; Al -5.95 -0.04 -3.88; Al 5.98 -0.01 -3.85; Al 5.86 4.27 0.32; Al -5.81 -4.36 0.32; N -5.32 -3.28 3.84; N -6.30 -0.45 3.84; Ru 1.51 4.17 -6.01; N 5.70 -2.93 3.84; Ru 4.50 -0.04 -6.00; Ru -4.48 -0.01 -6.02; Ru -1.48 -4.23 -6.04; Ru 1.51 -4.25 -6.05; Ru -7.41 -0.06 -1.72; Ru -7.37 1.95 0.55; Ru 7.46 0.01 -1.69; Ti -0.27 -1.70 7.47; Ru -7.34 -2.21 0.59; Ti -1.28 1.11 7.51; Ti 1.68 0.52 7.51; Ru 7.42 -2.04 0.57; Ru 7.44 2.18 0.60; N 6.71 2.13 3.90; Ti -5.58 2.88 5.03; Ti 5.37 3.26 5.09; Ti 6.33 0.44 5.07; N -3.93 3.39 6.26; N -4.93 -1.63 6.28; Al 0.03 -0.05 -8.18; N 4.01 -3.44 6.26; Ti 0.67 3.32 7.48; N 5.01 1.58 6.30; Al 5.97 4.21 -3.82; Al -5.94 -4.25 -3.84; Ti -3.26 -1.11 7.49; Ti 2.70 -2.29 7.50; Ti -7.91 -1.02 2.69; Ti -7.02 -3.84 2.71; Ti 7.06 3.78 2.73; N 5.70 4.94 3.86; Ti 7.98 0.96 2.72; Ru 1.56 2.04 -8.12; Ru -1.46 2.07 -8.13; Ru -1.50 -2.11 -8.14; Ru 4.50 4.18 -5.94; Ru 1.52 -2.17 -8.15; Ru -4.46 -4.22 -5.98; N -7.28 2.35 3.89; Ti -6.60 -2.16 5.05; Ru -7.42 2.07 -3.80; Ru -7.44 -2.14 -3.79; N 7.66 -0.71 3.89; Ru 7.46 -2.12 -3.77; Ru 7.47 2.10 -3.78; N -3.94 -4.44 6.29; Al 5.97 -2.15 -5.89; Al 5.99 2.08 -5.91; Al -5.95 2.10 -5.95; Al -5.96 -2.12 -5.93; N 4.02 4.41 6.31; Al -2.99 0.01 -8.16; Al 3.03 -0.08 -8.16; Ru -7.41 -4.26 -1.69; N -5.93 1.18 6.28; Ru 7.46 4.21 -1.70; Ti -2.29 3.93 7.48; Ti -2.27 -3.91 7.52; N 6.01 -1.23 6.31; Ti 3.67 2.73 7.52; Ti -4.26 1.69 7.53; N -1.59 -0.57 8.67; N 1.37 -1.15 8.68; Ti 4.66 -0.07 7.54; N 0.34 1.65 8.71; Al -8.95 -0.03 0.30; Al 9.02 -0.03 0.34; Ti -5.60 -4.96 5.07; Ti -7.60 0.68 5.04; Al 0.05 4.15 -8.17; Al 0.01 -4.24 -8.18; Ti 7.35 -2.38 5.06; Al -8.90 2.05 -1.67; Al -8.92 -2.14 -1.65; Al 8.95 -2.11 -1.65; N -0.60 -3.39 8.69; N -2.61 2.22 8.71; N 3.32 1.07 8.73; Ru 4.53 2.04 -8.07; Ru -4.50 -2.07 -8.09; Ti -8.94 1.85 2.65; Ru 4.51 -2.20 -8.07; Ru -4.48 2.13 -8.11; N -8.27 -2.68 3.88; Ru 7.47 -0.03 -5.93; Ru -7.44 0.00 -5.96; Ti 8.97 -1.84 2.65; Al 3.06 4.13 -8.07; Al -3.01 -4.19 -8.14; Al -8.92 -0.02 -3.82; Al 8.96 -0.02 -3.80; N -0.67 4.46 8.66; Ti -5.25 -3.31 7.55; N 2.29 3.87 8.69; Ti -6.27 -0.51 7.53; N -4.57 0.01 8.68; N -3.54 -2.79 8.73; Ti 5.66 -2.89 7.55; N 4.33 -1.75 8.74; Ti 0.05 -0.01 9.91; N -7.28 -5.50 3.90; N -9.24 0.14 3.85; Al 5.98 -0.06 -8.07; Al -5.99 0.03 -8.13; Ti 8.33 2.66 5.09; N -6.93 -3.83 6.32; N 7.00 3.81 6.33; N -7.92 -1.02 6.31; N 7.99 0.99 6.33; Ti 1.95 2.20 9.82; Ti -1.85 -2.23 9.86; Ti -1.02 2.80 9.84; Ti 1.04 -2.81 9.85; Ti 6.67 2.12 7.57; Ti 3.01 -0.55 9.89; Al 0.14 2.02 -10.15; Ti -2.91 0.52 9.92; Al -0.04 -2.12 -10.18; Ru -7.45 -4.23 -5.92; Ru 7.49 4.20 -5.92; Ti 7.33 5.47 5.05; Ru -7.43 -6.35 -3.77; Ru -1.49 0.00 -10.39; Ru 1.56 -0.11 -10.40; Ti 9.30 -0.15 5.10; Ru -10.41 2.06 0.55; Ti 5.65 4.96 7.59; Ti -7.22 2.30 7.54; N -5.56 2.81 8.73; N 5.28 3.28 8.74; Al -2.95 2.10 -10.13; Ti 7.66 -0.69 7.57; Al -3.11 -2.01 -10.16; N 6.32 0.47 8.77; Al 3.16 2.00 -10.15; Al 3.03 -2.28 -10.15; Al 6.04 4.17 -8.01; Al -6.00 -4.18 -8.05; Al -8.92 2.10 -5.86; Al 8.97 -2.13 -5.84; Al -8.93 -2.12 -5.89; N -8.91 1.79 6.31; Ti -4.84 -1.65 9.84; Ru 7.48 -2.18 -7.94; N 8.99 -1.82 6.33; Ti -3.94 3.39 9.88; Ti 3.93 -3.45 9.87; Ru 7.48 2.08 -8.03; N -6.55 -2.17 8.78; Ru -7.47 -2.10 -8.04; Ru -7.46 2.15 -8.03; Ti 4.97 1.59 9.92; Ru 1.70 4.09 -10.35; Ru -4.52 0.11 -10.38; Ru -1.58 -4.16 -10.43; Ru 4.53 -0.17 -10.40; Ru 1.53 -4.33 -10.44; N -5.54 -5.01 8.76; Ti -8.22 -2.70 7.60; Ti -3.87 -4.44 9.90; Ti 3.90 4.38 9.94; Ti -5.90 1.09 9.89; N -7.58 0.62 8.72; Ti 5.96 -1.16 9.89; N 7.30 -2.36 8.80; Ti -7.24 -5.51 7.57; Al 6.08 -2.30 -9.98; Al 6.09 2.01 -10.09; Ti -9.26 0.11 7.56; Al -6.09 -2.03 -10.10; Al -6.03 2.22 -10.11; Al 8.93 -0.01 -8.00; Al -8.92 0.00 -8.05; Ru 4.73 4.13 -10.26; Ru -4.66 -4.11 -10.33; N 8.31 2.67 8.78; Ru -7.43 -6.32 -7.93; Ti -6.80 -3.85 9.95; N 7.32 5.46 8.77; Ru 7.41 -0.17 -10.29; Ti 6.93 3.80 9.94; Ti -7.90 -1.02 9.91; Ru -7.46 0.09 -10.36; Ti 8.04 0.97 9.94; N 9.35 -0.16 8.79; Ti -8.88 1.71 9.87; Ru -7.64 -4.20 -10.22; Ru 7.59 4.29 -10.30; Ti 8.97 -1.84 9.92; Al 8.99 -2.15 -9.86; Al -8.99 2.23 -9.98; Al -9.00 -2.10 -10.05"}, "run_times": ["relaxations with the learned potential PET-MAD, which propose the guest's sites, 3 runs (128 to 303 atoms): 38 to 534 s each on 16 vCPUs (AMD EPYC).", "r²SCAN relaxation, 2 runs (128 atoms): 128 to 171 s each on 8 vCPUs (AMD EPYC).", "r²SCAN single point, with a search for lower electronic states, in the DFT code, 13 runs (128 to 303 atoms): 37 to 264 s each on one H200.", "r²SCAN single point, with a search for lower electronic states, in the DFT code (128 atoms): 348 s on 16 vCPUs (AMD EPYC).", "PBEsol stresses of the perfect crystal, for its lattice, in the DFT code (2 atoms): 5 s on 16 vCPUs (AMD EPYC).", "PBEsol single point, with a search for lower electronic states, in the DFT code (128 atoms): 139 s on 16 vCPUs (AMD EPYC).", "PBEsol single point, with a search for lower electronic states, in the DFT code, 6 runs (128 to 303 atoms): 22 to 76 s each on one H200.", "RPBE stresses of the perfect crystal, for its lattice, in the DFT code (2 atoms): 5 s on 16 vCPUs (AMD EPYC).", "RPBE single point, with a search for lower electronic states, in the DFT code (128 atoms): 201 s on 16 vCPUs (AMD EPYC).", "RPBE single point, with a search for lower electronic states, in the DFT code, 3 runs (128 to 303 atoms): 24 to 60 s each on one H100.", "r²SCAN relaxation, 6 runs (303 atoms): 16 to 90 s each on one H200.", "r²SCAN relaxation, 9 runs (303 atoms): 478 to 579 s each on 16 vCPUs (AMD EPYC, Intel Xeon).", "RPBE single point, with a search for lower electronic states, in the DFT code, 3 runs (303 atoms): 37 to 76 s each on one H200.", "r²SCAN single point, with a search for lower electronic states, in the DFT code (303 atoms): 256 s on one H100."]}